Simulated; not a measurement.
{"formula": "BaSrSn2", "space_group": "Cmcm", "property": "orbital make-up of the electronic states", "method": {"name": "r²SCAN, with Löwdin's projections of the states", "program": "our DFT code", "known_error": "In our tests on 61 crystals, our DFT code and VASP agreed within 0.05 eV on a centre and 1 point on a share nine times in ten, but another choice of orbitals often changes a share by 10 to 60% of itself, and typically moves a centre by 0.1 eV, or by 0.3 for an early metal's d and 0.7 for a metal's p."}, "notes": ["Our DFT code projects the states on free atoms' orbitals, made orthogonal by Löwdin's method, and our own script averages over energy, so counts and shares are approximate.", "A shell's centre is the mean energy of the middle 80% of its filled states, over all its element's atoms, and its marks are the means around their 10% and 90% points. Its count includes its share of the bonds, so a formally empty shell has one too.", "Energies are from the Fermi level, and states are counted down to −17 eV. A shell may have gaps between its marks, so its centre is a mean and needn't be a level. Weight in a distant band can pull a mark far out, and the centre too.", "Densities of states are of both spins, and are converged to about 5%, except beside narrow peaks and in dips. Those at the Fermi level are averaged over about 0.1 eV, so beside a steep edge they take in its tail.", "The rest of the states lies in shells that aren't named, such as most elements' outer s, or in no orbital, as between the atoms. Most metals' empty p shells aren't projected on, so their neighbours' counts and shares take in part of that weight.", "The empty d shells of Ba and Sr are projected on for the shares, and not for the counts.", "The d shells of Ba and Sr are wide enough to take in part of the neighbours' states, so their weight at the Fermi level can be too high.", "These states are calculated without spin–orbit coupling, which would split Ba 5p and Sn 5p."], "caution": "The crystal's structure or ground state is in some doubt; see the notes after the results.", "structure": {"cell": {"a": 5.321, "b": 14.676, "c": 7.586}, "sites": [["Ba", "4c", 0, 0.0493, 0.25], ["Sr", "4c", 0, 0.7786, 0.25], ["Sn", "8f", 0, 0.4005, 0.0562]], "relaxed_in": "r²SCAN", "starting_structure": "a calculated one from the Alexandria database"}, "values": {"filled_shells": {"Ba 5p": {"electrons_per_atom": 6.0, "centre_eV": -14.1, "lower_mark_eV": -14.3, "upper_mark_eV": -13.8}, "Sn 5s": {"electrons_per_atom": 1.6, "centre_eV": -7.13, "lower_mark_eV": -8.7, "upper_mark_eV": -4.4}, "Sn 5p": {"electrons_per_atom": 3.6, "centre_eV": -1.83, "lower_mark_eV": -4.8, "upper_mark_eV": -0.7}}, "states_at_the_fermi_level_per_eV_per_atom": 0.33, "mean_states_per_eV_per_atom_in_ranges_from_the_fermi_level": {"−1.5 to 0 eV": 0.59, "−0.3 to 0 eV": 0.29, "0 to 0.3 eV": 0.46, "0 to 1.5 eV": 0.54}, "shares_at_the_fermi_level_percent": {"Sn 5p": 36, "Sr 4d": 29, "Ba 5d": 25, "Sn 5s": 3, "the rest": 7}, "states_at_the_fermi_level_per_eV_per_atom_of_its_element": {"Ba 5d": 0.33, "Sr 4d": 0.39, "Sn 5s": 0.021, "Sn 5p": 0.24}}, "ground_state": {"method": "r²SCAN", "program": "our DFT code", "energy_above_hull_meV_per_atom": 23, "magnetic_order": "none"}, "notes_on_the_results": {"notes": ["Within 1.5 eV of the Fermi level the density of states, per eV and atom and averaged over about 0.1 eV, is highest (1.32) at −1.40 eV. It stays above half of that from −2.03 to −1.12 eV, which reaches beyond those 1.5 eV. Within 1.5 eV of the Fermi level it is lowest (0.28) at −0.15 eV.", "The remaining notes are on the crystal's structure and ground state.", "Another structure of this formula, one from OQMD in space group Amm2, lies 14 meV per atom below the crystal."]}, "run_times": {"this_property": ["Our DFT code, r²SCAN single point with density of states, 2 runs (8 atoms, 245 k-points, 1,521-point k-mesh for the density of states): 38 to 39 s each on 16 vCPUs (Intel Xeon).", "Of these, the runs added for the analysis of the shells (methods run: r²SCAN) used 10 vCPU-minutes.", "Of these, the runs added for the analysis of the Fermi level (methods run: r²SCAN) used 10 vCPU-minutes.", "A calculation may also rest on runs that weren't added for it."]}}